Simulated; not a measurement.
{"formula": "K2SiP2", "space_group": "Ibam", "property": "Seebeck coefficient against doping and temperature", "of": {"carriers": "holes"}, "method": {"name": "Boltzmann equation at a constant relaxation time, on r²SCAN's bands with spin–orbit coupling and without rVV10", "program": "The DFT code and BoltzTraP2 26.3.1", "known_error": "In our only tests with gaps over 1 eV in r²SCAN, on three oxides and TiCoSb, whose gaps reach 2.2 eV, it fell short of all 14 measured coefficients, typically by a third."}, "notes": ["BoltzTraP2 interpolated the bands from 250 k-points that symmetry leaves distinct, and misses further points near the edges by about 1 meV.", "Each mass is that of one parabolic band with as many holes and the same conductivity or Seebeck coefficient.", "While one sign of carrier conducts, the coefficient depends on how the relaxation time changes with energy, and not on its length. The second set of values has scattering in proportion to the density of states, which in doped crystals missed measurements by more, nearly always falling short, and sometimes had the wrong sign.", "The highest power factor is sought among the dopings of 10¹⁷ to 10²¹ per cm³ that give the coefficient the carriers' own sign, and leave the Fermi level within 0.5 eV of the gap.", "Doping only moves the Fermi level in the static crystal's bands, which is crude at 10²¹ per cm³. Phonon drag and polarons are left out, and whether the crystal can be so doped or so heated isn't calculated.", "The remaining notes are on the crystal's structure and ground state.", "The gap in r²SCAN+rVV10 is typically 20 to 30% too narrow, by our tests."], "caution": "Some of these results are doubtful; see the notes after them.", "values": {"net_doping_per_cm3": [1e+18, 1e+19, 1e+20, 1e+21], "seebeck_coefficient_microvolt_per_K": {"300 K": [573, 376, 194, 62], "600 K": [670, 473, 278, 99], "900 K": [710, 513, 316, 122]}, "seebeck_coefficient_with_scattering_by_density_of_states_microvolt_per_K": {"300 K": [500, 304, 127, 63], "600 K": [617, 420, 232, 108], "900 K": [685, 488, 296, 132]}, "seebeck_coefficient_by_axis_microvolt_per_K": {"a": {"300 K": [545, 348, 159, 16], "600 K": [618, 420, 223, 41], "900 K": [651, 462, 265, 85]}, "b": {"300 K": [546, 349, 161, 2], "600 K": [615, 417, 220, 24], "900 K": [646, 449, 250, 47]}, "c": {"300 K": [580, 384, 202, 67], "600 K": [680, 482, 288, 105], "900 K": [719, 521, 323, 127]}}, "conductivity_over_relaxation_time_1e18_per_ohm_m_s": {"300 K": [0.025, 0.25, 2.4, 19], "600 K": [0.022, 0.22, 2.1, 18], "900 K": [0.019, 0.19, 1.9, 17]}, "conductivity_over_relaxation_time_by_axis_1e18_per_ohm_m_s": {"a": {"300 K": [0.0035, 0.035, 0.31, 1.2], "600 K": [0.0021, 0.021, 0.2, 0.98], "900 K": [0.0015, 0.015, 0.14, 0.85]}, "b": {"300 K": [0.013, 0.12, 1.1, 4.1], "600 K": [0.0076, 0.075, 0.69, 3.3], "900 K": [0.0051, 0.051, 0.48, 2.6]}, "c": {"300 K": [0.06, 0.6, 5.9, 52], "600 K": [0.055, 0.55, 5.4, 50], "900 K": [0.051, 0.51, 5.1, 47]}}, "undoped_seebeck_coefficient_microvolt_per_K": {"900 K": -196}, "undoped_seebeck_coefficient_with_scattering_by_density_of_states_microvolt_per_K": {"900 K": -350}, "undoped_seebeck_coefficient_by_axis_microvolt_per_K": {"a": {"900 K": -905}, "b": {"900 K": -373}, "c": {"900 K": 14}}, "undoped_conductivity_over_relaxation_time_1e18_per_ohm_m_s": {"900 K": 0.00081}, "undoped_conductivity_over_relaxation_time_by_axis_1e18_per_ohm_m_s": {"a": {"900 K": 0.00044}, "b": {"900 K": 0.00027}, "c": {"900 K": 0.0017}}, "undoped_carriers_of_each_sign_per_cm3": {"900 K": 1.7e+16}, "fermi_level_below_the_valence_band_top_eV": {"300 K": [-0.11, -0.04, 0.03, 0.15], "600 K": [-0.27, -0.16, -0.03, 0.15], "900 K": [-0.46, -0.28, -0.1, 0.13]}, "conductivity_mass_in_electron_masses": {"300 K": [1.1, 1.1, 1.2, 1.5], "600 K": [1.3, 1.3, 1.3, 1.6], "900 K": [1.5, 1.5, 1.5, 1.7]}, "seebeck_mass_in_electron_masses": {"300 K": [1.9, 1.9, 2.0, 2.1], "600 K": [2.0, 2.0, 2.0, 1.8], "900 K": [1.8, 1.8, 1.8, 1.5]}, "highest_power_factor_over_relaxation_time_1e10_W_per_m_K2_s": {"300 K": 11, "600 K": 22, "900 K": 29}, "doping_at_that_power_factor_per_cm3": {"300 K": 3e+20, "600 K": 4e+20, "900 K": 5e+20}, "seebeck_coefficient_at_that_power_factor_microvolt_per_K": {"300 K": 120, "600 K": 166, "900 K": 177}, "gap_of_these_bands_eV": 1.53}, "structure": {"cell": {"a": 6.805, "b": 12.898, "c": 6.071}, "sites": [["K", "8j", 0.1603, 0.3536, 0], ["Si", "4a", 0, 0, 0.25], ["P", "8j", 0.1666, 0.0968, 0]], "relaxed_in": "r²SCAN+rVV10", "starting_structure": "a calculated one from the Materials Project"}, "ground_state": {"method": "r²SCAN+rVV10", "program": "dft", "energy_above_hull_meV_per_atom": 0, "magnetic_order": "none"}, "notes_on_the_results": {"notes": ["The bands have a gap of 1.53 eV, against a gap of 1.53 eV without spin–orbit coupling.", "Within 0.3 eV of their top, the valence bands have maxima at the zone-boundary point k = (0, 1, 0) (one valley). Here k is in the reciprocal axes of the conventional cell. Valleys with a barrier of under 15 meV between them count as one.", "The undoped values hang on the gap, and the coefficient above all on the assumption that electrons and holes have the same relaxation time. At 900 K they hold only for a perfect crystal, since a real one's defects can outnumber so few carriers. At 300 and 600 K the gap is too wide for the sums to give them.", "The values without an axis are for grains of all orientations side by side. It can conduct under 5% as well along a as it does at best, so the coefficient there is of little use."]}, "run_times": {"this_property": ["r²SCAN single point, 2 runs (10 atoms): 6 s (32 k-points) and 10 s (147 k-points) on 4 vCPUs (AMD EPYC).", "r²SCAN single point with band energies, 3 runs (10 atoms, 32 k-points): from 7 s (bands at 10 k-points) to 14 s (bands at 64 k-points) on 4 vCPUs (AMD EPYC), summing to 30 s.", "r²SCAN+SOC single point with band energies, 3 runs (10 atoms, 32 k-points): from 11 s (bands at 32 k-points) to 30 s (bands at 149 k-points) on 16 vCPUs (AMD EPYC), summing to 62 s.", "BoltzTraP2, band interpolation and Boltzmann transport (10 atoms, 7 bands, 250 irreducible k-points): 4 s on 4 vCPUs (AMD EPYC).", "BoltzTraP2, band interpolation and search for valleys (10 atoms, 7 bands, 250 irreducible k-points): 3 s on 4 vCPUs (AMD EPYC).", "Together these used 20 vCPU-minutes."]}}